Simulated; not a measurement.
{"formula": "Sc2ZrGa6", "space_group": "P6/mmm", "property": "relaxed structure and formation energy", "method": {"name": "r²SCAN", "program": "dft", "known_error": "On alloys and other crystals with few anions or none in our tests, it missed measured formation enthalpies by 0.05 eV per atom and volumes by 1.5% on average. Its competing phases and elements may have used any of our builds. Put on one zero, their energies agreed within 0.13 meV per atom in nine of ten, but about one magnetic run in fifty ended in another state."}, "notes": ["A learned potential took the relaxation's first steps, and DFT finished it. No distortion of lower symmetry was looked for, except any that an order of spins or orbitals brings, so the crystal may be unstable against one.", "The hull is built from a list of measured and predicted phases of these elements, in the same method. Most of those were relaxed by a learned potential and then loosely by DFT, which in a few left the potential's cell as it was.", "In our tests the cohesive energies of 22 transition metals missed by 0.4 eV per atom on average, and a compound carries its elements' errors in proportion.", "The states at the Fermi level are averaged over about 0.1 eV.", "The formation energy is relative to hcp Sc (ferromagnetic in r²SCAN, unlike the real metal; the moments lower that metal by about 40 meV per Sc atom), ω-Zr (lower in r²SCAN than its usual form) and α-Ga.", "Our list of phases has no other structure of this formula, so none was compared."], "values": {"formation_energy_eV_per_atom": -0.589, "energy_above_hull_meV_per_atom": 41, "cohesive_energy_eV_per_atom": 4.01, "band_gap_eV": 0.0, "states_at_fermi_level_per_eV_per_atom": 0.31, "unenhanced_sommerfeld_coefficient_mJ_per_K2_per_mol_of_atoms": 0.72, "density_g_per_cm3": 6.33, "volume_Å3_per_atom": 17.47, "magnetic_order": "none", "dimensions_of_bonding": 3, "is_polar": false, "nearest_neighbours_Å": {"Ga–Ga": 2.45, "Sc–Ga": 2.97, "Zr–Ga": 2.97}, "neighbours": {"Sc": "12 Ga at 2.97 Å and 2 Sc at 3.35 Å", "Zr": "12 Ga at 2.97 Å and 2 Zr at 3.35 Å", "Ga": "3 Ga (1 at 2.45 and 2 at 2.46 Å), 4 Sc at 2.97 Å and 2 Zr at 2.97 Å"}, "lowest_mixture_of_other_formulas": [{"formula": "ScGa2", "space_group": "Imma", "share_of_atoms": 0.667, "formation_energy_eV_per_atom": -0.624, "structure_is_from": "the Materials Project"}, {"formula": "ZrGa2", "space_group": "Imma", "share_of_atoms": 0.333, "formation_energy_eV_per_atom": -0.642, "structure_is_from": "our own calculations"}], "energy_above_that_mixture_meV_per_atom": 41}, "structure": {"cell": {"a": 7.359, "c": 3.352}, "sites": [["Sc", "2c", "1/3", "2/3", 0], ["Zr", "1a", 0, 0, 0], ["Ga", "6k", 0.3338, 0, 0.5]], "relaxed_in": "r²SCAN", "before_relaxation": {"source": "a calculated one from the Alexandria database", "space_group": "P6/mmm", "cell": {"a": 7.548, "c": 3.24}, "sites": [["Sc", "2c", "1/3", "2/3", 0], ["Zr", "1a", 0, 0, 0], ["Ga", "6k", 0.3345, 0, 0.5]]}}, "notes_on_the_results": {"notes": ["The ZrGa₂ in the mixture lies 26 meV per atom below a measured form, which is in space group Cmmm (COD 1522709).", "No lower state came from starting with parallel or opposed spins."]}, "run_times": {"relaxation_and_ground_state": ["The learned potential PET-MAD, first guess at the structure, which DFT may not use (9 atoms): 14 s on 4 vCPUs (AMD EPYC).", "r²SCAN single point, 10 runs: from 6 s (9 atoms, 275 k-points, spin-polarised, light settings) to 24 s (18 atoms, 150 k-points, spin-polarised, light settings) on 4 vCPUs (AMD EPYC), summing to 1.9 min.", "r²SCAN single point, 2 runs (18 atoms, spin-polarised, light settings): 15 s (198 k-points) and 16 s (216 k-points) on 16 vCPUs (AMD EPYC).", "r²SCAN relaxation (9 atoms, 275 k-points, 6 steps): 19 s on 4 vCPUs (AMD EPYC).", "r²SCAN relaxation (9 atoms, 735 k-points, 5 steps): 8 s on 16 vCPUs (AMD EPYC).", "r²SCAN single point with band energies (9 atoms, 324 k-points, bands at 144 k-points): 8 s on 16 vCPUs (AMD EPYC).", "Together these used 22 vCPU-minutes."]}}